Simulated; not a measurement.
{"property": "formation energy and charge levels of a defect in a 2D semiconductor or insulator", "host": "monolayer h-BN (honeycomb)", "formula": "BN", "defect": "Os on a site of B", "symbol": "Os_B", "series": ["Atoms on a site of B, in monolayer h-BN, with what is put in changing", "Monolayers with Os on the site of a cation, with the host changing"], "method": "Plane-wave PAW DFT in our DFT code, on a free-standing monolayer that repeats only in its plane, with no symmetry and no vibrations. r²SCAN+rVV10 made 58 rough relaxations in a cell of 50 sites at one k-point, from different sites, remade bonds, random moves and net spins, and from the lowest neutral shapes among 120 relaxations in a learned potential. The search had no starts from the learned potential PET-MAD. In 3,051 other cases its starts gave a neutral form over 0.1 eV (4% of a typical gap) below the other first starts' in 1.0%, and such a form of another defect in 2.4%. That test covered only neutral states. r²SCAN+rVV10 relaxed the lowest few at each charge in the main cell of 162 sites at Γ, and HSE06, which has no dispersion here, relaxed the lowest few of those, and each charge's shape at the next. r²SCAN+rVV10 also tried HSE06's lowest. rev-vdW-DF2 relaxed only r²SCAN+rVV10's lowest, or failing that HSE06's. Each of these three functionals has its own lattice, which is held. Forces were brought under 0.025 eV/Å. The charges from −2 to +2 were tried. The screened hybrid is a single point on HSE06's structure. It is r²SCAN with a share of exact exchange that follows the sheet's calculated screening, from 18% at short range to 100% at long range. Spin–orbit coupling is only in the values that name it, which are single points with any moment along the normal. Each listed charge's lowest state in the main cell was tested by our DFT code's search for lower electronic states. A charged cell is corrected to a lone defect by our own form of the dielectric-slab correction (after Komsa and others, Phys. Rev. X 4, 031044), with r²SCAN+rVV10's static polarisabilities and the far atoms' potentials.", "lab_check_and_known_error": "This kind missed its lab check for levels, sites and ionisation energies, and passed it for the type of doping. The levels were measured by tunnelling in Mo and W dichalcogenides on substrates, while these sheets are free, and are themselves uncertain by 0.1 to 0.35 eV. With spin–orbit shifts added, HSE06's one-electron levels missed 21 measured depths by 0.30 eV on average (14% of the gap, against a mark of 10%), mostly by being shallower, and ordered 87% of clearly different pairs rightly. Its charge transition levels missed 12 by 0.29 eV (15%), the screened hybrid's by 0.27 (14%), and both ordered only 55% rightly. HSE06 had the measured type of doping in 24 of 26 cases, and the site, shape or spin in 10 of 14, some of them measured on thicker crystals, and two hosts' ionisation energies missed by 3% on average. Before doubtful measurements were set aside those were 25 of 29, 10 of 15 and, for three hosts, 6%. No formation energy was checked against a measurement. In r²SCAN+rVV10, and mostly in Mo and W dichalcogenides, a cell about twice as large moved formation energies and levels by 0.02 eV on average (under 1% of the mean energy or gap), though a shallow carrier's can move by 0.2. In that functional VASP repeated 49 formation energies to 0.02 eV on average (0.7% of their mean size), and 99 levels to under 0.01 eV (0.3% of the gap). In 59 cases from across this kind, a search with three times the starts found an HSE06 state that was over 0.1 eV lower (4% of a typical gap) at 10 of 195 charges, by up to 0.85 eV, though at none in a Mo or W dichalcogenide.", "definitions": "A defect counts as named while its guests stay near their sites and no other atom leaves its own by most of a bond. Other defects of the same atoms, such as swaps, weren't searched in full. Charge transition levels are thermodynamic, between the lowest shapes and spins found at each charge, and include the weakly screened energy of charging a sheet in vacuum. Of the band gaps, only the screened hybrid's and G₀W₀'s have that energy too, so a level just beyond another method's edge (a negative depth) can be inside a free sheet's gap. The screened hybrid's depths can be a few tenths of an eV too large, as its gap is mostly wider than G₀W₀'s and lacks spin–orbit coupling. A substrate or a dielectric would narrow the gap, and make donors and acceptors shallower. A carrier spreads over the cell if its mean weight on the outer half of the atoms is over 60% of that on all. A charge that is only such a carrier isn't counted, and a method that doesn't hold a charge has no value for its levels. A defect that is positive at mid-gap acts as a donor, and one that is negative as an acceptor, while a neutral one may still be a deep trap. There two charges are given where a level lies within 0.1 eV, and a neutral defect's spread carrier counts as given up. The screening length is 2π times the in-plane polarisability. One-electron levels are Kohn–Sham eigenvalues above that method's valence band, aligned by the far atoms with no charge correction. They're among the ten bands on either side of the last filled one, less those that spread over the cell. Without spin or spin–orbit coupling each holds two electrons. HSE06's solid reservoirs have r²SCAN+rVV10's cells, which are scaled to its own minimum unless they hold layers, chains or molecules. In a limit that is rich in one of the host's elements, the monolayer sets the other's, and no further compound is considered. A method in which the monolayer is unstable against its elements has no such limits. Heights count from the bent sheet, and nearest atoms are in Å from the defect's middle, with z along the normal. Moments are Hirshfeld's. A small v is a vacancy.", "notes": ["The bottom of this sheet's conduction band is a weakly bound state near the vacuum level, so depths from it are less sure.", "HSE06 suits metals poorly, so its formation energies that rest on metallic Os are less sure, though the levels don't rest on that. In HSE06, r²SCAN+rVV10 and rev-vdW-DF2 that metal has a cohesion of about 7.5, 8.6 and 8.7 eV an atom.", "Os_B(+1) bends or strains the whole cell, so its energy depends on the cell's size.", "Os_B(-1) bends or strains the whole cell, so its energy depends on the cell's size.", "In HSE06 the level to the charge +2 lies well inside the valence band, and isn't listed.", "In r²SCAN+rVV10 the level to the charge -2 lies well inside the conduction band, and isn't listed."], "host_values": {"lattice_constants_Å": {"HSE06": [2.495], "r²SCAN+rVV10": [2.499], "rev-vdW-DF2": [2.509]}, "bonds_in_HSE06_Å": {"B–N": [1.44]}, "band_gap_eV": {"HSE06": 5.67, "screened hybrid": 7.72, "r²SCAN+rVV10": 5.21, "rev-vdW-DF2": 4.36, "r²SCAN+rVV10 with spin–orbit coupling": 5.21, "G₀W₀ from r²SCAN, on HSE06's structure": 7.34}, "valence_band_from_the_vacuum_eV": {"HSE06": -6.57, "screened hybrid": -7.85, "r²SCAN+rVV10": -6.04, "rev-vdW-DF2": -5.97, "r²SCAN+rVV10 with spin–orbit coupling": -6.04}, "static_screening_length_in_r²SCAN+rVV10_Å": 8.6, "formation_energy_eV_per_formula_unit": {"HSE06": -2.67, "r²SCAN+rVV10": -2.69, "rev-vdW-DF2": -2.55}}, "formation_energy_when_neutral_eV": {"caution": "Some of these results are doubtful; see the notes after them.", "from hcp Os and α-B": {"HSE06": 8.88, "r²SCAN+rVV10": 9.24, "rev-vdW-DF2": 9.06}, "on the two limits": "They are lower bounds, since a guest's own compounds with the host's elements may form first, which can raise them by several eV.", "B-rich, with Os from hcp Os": {"HSE06": 8.88, "r²SCAN+rVV10": 9.24, "rev-vdW-DF2": 9.06}, "N-rich, with Os from hcp Os": {"HSE06": 6.21, "r²SCAN+rVV10": 6.56, "rev-vdW-DF2": 6.51}, "notes_on_the_results": {"caution": ["The defect bends or strains the whole cell, so its energies depend on the cell's size, and a substrate would change them."]}}, "charge_with_the_Fermi_level_at_mid_gap": {"HSE06": "0", "screened hybrid": "0", "r²SCAN+rVV10": "0", "rev-vdW-DF2": "0"}, "charges_stable_within_the_gap": {"HSE06": [1, 0, -1], "screened hybrid": [1, 0, -1]}, "charge_transition_levels": [{"transition": "(+1/0)", "from_the_vacuum_eV": {"HSE06": -5.69, "screened hybrid": -5.76, "r²SCAN+rVV10": -5.5, "rev-vdW-DF2": -5.64, "r²SCAN+rVV10 with spin–orbit coupling": -5.51}, "above_the_valence_band_eV": {"HSE06": 0.87, "screened hybrid": 2.08, "r²SCAN+rVV10": 0.54, "rev-vdW-DF2": 0.33, "r²SCAN+rVV10 with spin–orbit coupling": 0.53}, "below_the_conduction_band_eV": {"HSE06": 4.79, "screened hybrid": 5.64, "r²SCAN+rVV10": 4.67, "rev-vdW-DF2": 4.03, "r²SCAN+rVV10 with spin–orbit coupling": 4.67}}, {"transition": "(0/-1)", "from_the_vacuum_eV": {"HSE06": -2.27, "screened hybrid": -2.26, "r²SCAN+rVV10": -2.21, "rev-vdW-DF2": -2.59, "r²SCAN+rVV10 with spin–orbit coupling": -2.2}, "above_the_valence_band_eV": {"HSE06": 4.29, "screened hybrid": 5.59, "r²SCAN+rVV10": 3.83, "rev-vdW-DF2": 3.38, "r²SCAN+rVV10 with spin–orbit coupling": 3.85}, "below_the_conduction_band_eV": {"HSE06": 1.37, "screened hybrid": 2.13, "r²SCAN+rVV10": 1.38, "rev-vdW-DF2": 0.98, "r²SCAN+rVV10 with spin–orbit coupling": 1.36}}], "agreement_of_the_methods": "HSE06, r²SCAN+rVV10 and rev-vdW-DF2 agree on the sign of the formation energy from the elements, and span 0.36 eV, or 4% of the largest. HSE06, screened hybrid, r²SCAN+rVV10 and rev-vdW-DF2 agree on its charge at mid-gap. From the vacuum, the 4 functionals' (+1/0) levels span 0.26 eV, or 5% of HSE06's gap. From the vacuum, the 4 functionals' (0/-1) levels span 0.38 eV, or 7% of HSE06's gap.", "states": [{"charge": 1, "method": "HSE06", "net_spin_μB": 2, "structure": "One Os lies 1.14 Å along the normal and 0.05 Å sideways from a site of B, with 3 N at 1.86 Å. The sheet bends by 0.8 Å across the cell.", "largest_moments_μB": ["Os 1.43", "N 0.12", "N 0.12", "N 0.10"], "Bader_charges_e": ["Os +1.42"], "one_electron_levels_in_the_gap_eV": {"HSE06": ["2.92: up, empty, 57% on Os, 34% on N, 9% on B", "3.00: up, empty, 57% on Os, 34% on N, 9% on B", "3.48: up, empty, 60% on Os, 27% on N, 12% on B", "5.48: up, empty, 75% on B, 24% on N", "0.00: down, filled, 65% on N, 25% on Os, 10% on B", "1.58: down, empty, 57% on Os, 30% on N, 13% on B", "1.73: down, empty, 70% on Os, 24% on N, 6% on B", "3.37: down, empty, 57% on Os, 34% on N, 9% on B", "3.52: down, empty, 57% on Os, 32% on N, 10% on B", "4.11: down, empty, 54% on Os, 29% on N, 16% on B", "5.51: down, empty, 75% on B, 25% on N"], "r²SCAN+rVV10 with spin–orbit coupling": ["0.15: filled", "0.73: empty", "0.97: empty", "2.12: empty", "2.36: empty", "2.44: empty", "2.79: empty", "2.85: empty", "3.50: empty", "4.75 (×2): empty", "4.93 (×2): empty", "4.98 (×2): empty", "5.13 (×2): empty"]}, "charge_correction_eV": 0.94, "nearest_atoms": ["Os -0.02 -0.01 -1.91", "N -1.37 -0.79 -0.90", "N 1.43 -0.81 -1.06", "N 0.01 1.65 -1.06", "B -1.26 -2.21 -0.62", "B -2.55 0.02 -0.63", "B 1.30 2.23 -0.66", "B 2.58 0.01 -0.66", "B -1.27 2.26 -0.72", "B 1.32 -2.23 -0.72", "N 2.52 1.45 -0.60", "N -2.48 1.47 -0.65", "N 0.03 -2.89 -0.64"]}, {"charge": 0, "method": "HSE06", "net_spin_μB": 1, "structure": "One Os lies 1.23 Å along the normal from a site of B, with 3 N at 1.91 Å. The sheet bends by 0.9 Å across the cell.", "largest_moments_μB": ["Os 0.87"], "Bader_charges_e": ["Os +1.14"], "one_electron_levels_in_the_gap_eV": {"HSE06": ["0.77: up, filled, 58% on Os, 36% on N, 6% on B", "1.26 (×2): up, filled, 57% on Os, 31% on N, 11% on B", "4.55: up, empty, 60% on Os, 26% on N, 15% on B", "4.67 (×2): up, empty, 58% on Os, 30% on N, 11% on B", "1.50 (×2): down, filled, 59% on Os, 29% on N, 12% on B", "3.53: down, empty, 77% on Os, 17% on N, 6% on B", "4.93 (×2): down, empty, 57% on Os, 30% on N, 12% on B", "5.03: down, empty, 51% on Os, 29% on N, 20% on B"], "r²SCAN+rVV10 with spin–orbit coupling": ["0.79: filled", "1.37: filled", "1.47: filled", "1.58: filled", "1.83: filled", "2.62: empty", "3.74: empty", "3.81: empty", "3.95: empty", "3.99: empty", "4.20: empty", "4.37: empty"]}, "nearest_atoms": ["Os 0.00 0.00 -2.09", "N 1.42 -0.82 -1.12", "N -1.42 -0.82 -1.11", "N 0.00 1.64 -1.12", "B -2.55 -0.01 -0.75", "B -1.26 2.22 -0.75", "B 1.29 -2.20 -0.75", "B 2.55 -0.01 -0.75", "B -1.29 -2.20 -0.75", "B 1.26 2.22 -0.75", "N 2.50 1.45 -0.71", "N -2.50 1.45 -0.71", "N 0.00 -2.89 -0.71"]}, {"charge": -1, "method": "HSE06", "net_spin_μB": 0, "structure": "One Os lies 1.25 Å along the normal from a site of B, with 3 N at 1.93 Å. The sheet bends by 1.1 Å across the cell.", "Bader_charges_e": ["Os +0.74"], "one_electron_levels_in_the_gap_eV": {"HSE06": ["0.25 (×2): filled, 84% on N, 12% on B", "3.41 (×2): filled, 69% on Os, 20% on N, 12% on B", "3.68: filled, 78% on Os, 16% on N, 6% on B"], "r²SCAN+rVV10 with spin–orbit coupling": ["0.24 (×4): filled", "3.32 (×4): filled", "3.83 (×2): filled"]}, "charge_correction_eV": 0.96, "nearest_atoms": ["Os 0.00 0.00 -2.19", "N 0.00 1.67 -1.23", "N 1.45 -0.84 -1.23", "N -1.45 -0.84 -1.24", "B 1.24 2.22 -0.82", "B -1.25 2.22 -0.82", "B 1.30 -2.19 -0.82", "B 2.54 -0.03 -0.82", "B -2.54 -0.03 -0.83", "B -1.30 -2.19 -0.83", "N 2.50 1.44 -0.76", "N 0.00 -2.89 -0.76", "N -2.50 1.44 -0.76"]}], "run_times": ["r²SCAN+rVV10 single point in our DFT code (50 atoms): 9 s on 4 vCPUs (AMD EPYC).", "r²SCAN+rVV10 rough relaxations of the search, up to eight in turn, in our DFT code, 15 runs (50 atoms): 25 to 6,042 s each on 4 vCPUs (AMD EPYC 9755).", "relaxations with a learned potential, and not DFT (50 atoms): 6 s on one shared H100.", "r²SCAN+rVV10 single point in our DFT code, 6 runs (162 atoms): 28 to 221 s each on 16 vCPUs (AMD EPYC, AMD EPYC 9755).", "r²SCAN+rVV10 relaxation in our DFT code, 9 runs (162 atoms): 147 to 2,347 s each on 16 vCPUs (AMD EPYC 9755, Intel Xeon 6975P-C).", "HSE06 single point in our DFT code (162 atoms): 16 s on one H200.", "HSE06 relaxation in our DFT code, 6 runs (162 atoms): 17 to 44 s each on one H100.", "HSE06 search for a lower electronic state in our DFT code, 4 runs (162 atoms): 32 to 57 s each on one H100.", "r²SCAN+rVV10 search for a lower electronic state in our DFT code, 4 runs (162 atoms): 270 to 565 s each on 16 vCPUs (AMD EPYC 9755, Intel Xeon 6975P-C).", "screened hybrid single point in our DFT code (162 atoms): 33 s on one H200.", "screened hybrid single point with a search for a lower electronic state in our DFT code, 4 runs (162 atoms): 46 to 133 s each on one H100.", "rev-vdW-DF2 single point in our DFT code (162 atoms): 27 s on 16 vCPUs (AMD EPYC).", "rev-vdW-DF2 relaxation with a search for a lower electronic state in our DFT code, 4 runs (162 atoms): 152 to 585 s each on 16 vCPUs (AMD EPYC 9755, Intel Xeon Platinum 8488C).", "r²SCAN+rVV10 spin–orbit single point in our DFT code (162 atoms): 14 s on one H200.", "r²SCAN+rVV10 spin–orbit single point with a search for a lower electronic state in our DFT code, 4 runs (162 atoms): 17 to 31 s each on one H100."]}